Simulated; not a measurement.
{"formula": "Ba2LaCu2NbO8", "space_group": "I4/mcm", "property": "dielectric response", "method": {"name": "r²SCAN finite displacements for the vibrations and the Born charges, by forces and Berry phases, and HSE06 perturbation theory for the electronic permittivity, at 0 K, in its magnetic order", "program": "dft", "known_error": "In our tests of this method on magnetic insulators in which HSE06 gave a value, most of them with a U, the electronic permittivity was typically 5% from the measured one (12 crystals, whose mean errors reached 10%), and the static one typically 7% (15, many measured at room temperature, whose mean errors reached 21%)."}, "notes": ["Perturbation theory here doesn't take r²SCAN with spin, so the electronic permittivity is HSE06's, on the same structure.", "The indices and the reflectance, at normal incidence, hold well below the gap and above the vibrations, and the polarisability is by Clausius and Mossotti's relation. A single permittivity is a mean over directions, and the single index and the reflectance follow from the mean electronic permittivity. The principal indices are listed lowest first, and the birefringence is their spread.", "Tensors have x along a and y in the plane of a and b, and a Born tensor is that of the atom at its site's listed position, with a row for each direction of the field. An element's sites are numbered in the structure's order.", "The listed frequencies are harmonic, at Γ and transverse, with each degenerate set given once, and a negative one is imaginary. Stability away from Γ wasn't calculated.", "The remaining notes are on the crystal's structure and ground state.", "r²SCAN can choose the wrong magnetic order, or give one to a crystal that really has none."], "caution": "Some of these results are doubtful; see the notes after them.", "structure": {"cell": {"a": 5.597, "c": 24.223}, "sites": [["Ba", "8g", 0, 0.5, 0.0973], ["La", "4b", 0, 0.5, 0.25], ["Cu", "8f", 0, 0, 0.1778], ["Nb", "4c", 0, 0, 0], ["O", "8f", 0, 0, 0.0808], ["O", "8h", 0.2101, 0.7101, 0], ["O", "16l", 0.2493, 0.7493, 0.315]], "relaxed_in": "r²SCAN", "starting_structure": "a calculated one from the Materials Project"}, "values": {"static_permittivity": null, "electronic_permittivity": 4.94, "ionic_permittivity": null, "refractive_index": 2.22, "principal_refractive_indices": [2.11, 2.275, 2.275], "birefringence": 0.165, "reflectance_below_the_gap": 0.144, "electronic_polarisability_Å3_per_formula_unit": 25.7, "static_permittivity_tensor": null, "electronic_permittivity_tensor": [[5.18, 0, 0], [0, 5.18, 0], [0, 0, 4.45]], "born_charges_e": [{"site": "Ba", "mean": 2.85, "tensor": [[2.74, 0.09, 0], [0.09, 2.74, 0], [0, 0, 3.06]]}, {"site": "La", "mean": 4.04, "tensor": [[3.97, 0, 0], [0, 3.97, 0], [0, 0, 4.19]]}, {"site": "Cu", "mean": 2.13, "tensor": [[2.56, 0.01, 0], [-0.01, 2.56, 0], [0, 0, 1.27]]}, {"site": "Nb", "mean": 7.8, "tensor": [[8.31, -0.65, 0], [0.65, 8.31, 0], [0, 0, 6.8]]}, {"site": "O1", "mean": -2.89, "tensor": [[-2.17, 0.04, 0], [-0.04, -2.17, 0], [0, 0, -4.35]]}, {"site": "O2", "mean": -3.19, "tensor": [[-4.03, 2.19, 0], [2.19, -4.03, 0], [0, 0, -1.53]]}, {"site": "O3", "mean": -2.4, "tensor": [[-2.62, 0.45, -0.01], [0.45, -2.62, -0.01], [0, 0, -1.97]]}], "infrared_active_frequencies_cm-1": [-83, 75, 103, 109, 120, 135, 160, 192, 201, 228, 236, 257, 276, 291, 323, 371, 428, 485, 518, 594], "permittivity_that_each_adds": null, "other_optical_frequencies_cm-1": [76, 90, 100, 109, 131, 138, 139, 139, 143, 147, 148, 159, 164, 182, 215, 232, 270, 277, 291, 293, 297, 330, 331, 345, 392, 407, 422, 422, 465, 484, 488, 492, 546, 553, 557, 668, 856], "highest_polar_longitudinal_frequency_cm-1": 709}, "ground_state": {"method": "r²SCAN", "program": "dft", "energy_above_hull_meV_per_atom": 0, "magnetic_order": "antiferromagnetic"}, "notes_on_the_results": {"notes": ["The static permittivity is too unsure to count as a result. A vibration at Γ is imaginary, at 83i cm⁻¹, so in r²SCAN the crystal would distort, unless zero-point motion or heat holds it. The ions' response holds only at a minimum. Moving the atoms along the vibration at 83i cm⁻¹ would lower the space group to Ima2 or Fmm2, or further, depending on how its components are combined. From the electrons and the real vibrations alone, the static permittivity would be 23.0 in the plane of a and b and 22.3 along c, with a mean of 22.7. That leaves out a polar vibration that came out imaginary or at zero, so a real crystal's value may be far higher for a field along that vibration's dipole.", "The lowest optical vibration's kinetic energy is 58% Nb and 40% O, and the highest one's 100% O.", "By site, the lowest vibration's kinetic energy is 58% Nb, 22% O2 and 17% O1.", "Where the gap without exact exchange is narrow or closed, as it is here, HSE06's electronic permittivity can be far off.", "Whether it has a gap depends on its magnetic state, since it is a metal in at least one other that was tried.", "The structure's symmetry forbids piezoelectricity.", "For comparison, the crystal was relaxed again and calculated wholly in PBEsol, with a U of 7 eV on Cu. Its volume there is 1.6% smaller. Its gap on the k-mesh is then 0.78 eV. That gives a mean electronic permittivity of 6.85 and no firm static one, with the lowest vibration at 71i cm⁻¹. That relaxation, and any run in PBEsol with phonons or Berry phases, count in this record's times, but not in its values.", "The remaining notes are on the crystal's structure and ground state.", "Without a U, the gap in r²SCAN of a compound with moments on an open d shell can be several times too narrow."]}, "run_times": {"this_property": ["r²SCAN finite-difference Γ-point phonons with their ground state (28 atoms, 64 k-points, spin-polarised): 8.2 min on 16 vCPUs (AMD EPYC).", "r²SCAN single point with Berry-phase polarisation, 21 runs (28 atoms, 7×7×7 k-mesh, spin-polarised): 35 s to 6.6 min each on 16 vCPUs, summing to 65 min.", "HSE06 single point (28 atoms, 25 k-points, spin-polarised): 36 s on 16 vCPUs (AMD EPYC).", "HSE06 DFPT permittivity and Born charges with their ground state (28 atoms, 25 k-points, further k-points of its own for the field's response, spin-polarised): 16 min on 32 vCPUs (Intel Xeon).", "PBEsol+U single point, 2 runs (28 atoms, 25 k-points, spin-polarised): 20 to 22 s each on 4 vCPUs (AMD EPYC).", "PBEsol+U single point, 2 runs (28 atoms, spin-polarised): 17 s (100 k-points) and 27 s (200 k-points) on 16 vCPUs (AMD EPYC).", "PBEsol+U search for the lowest filling of the orbitals (28 atoms, 9 k-points, spin-polarised, light settings): 20 s on 4 vCPUs (AMD EPYC).", "PBEsol+U relaxation (28 atoms, 64 k-points, spin-polarised, 8 steps): 33 s on 16 vCPUs (AMD EPYC).", "PBEsol+U single point with band energies, 3 runs (28 atoms, 100 k-points, spin-polarised): from 21 s (bands at 15 k-points) to 39 s (bands at 80 k-points) on 16 vCPUs (AMD EPYC), summing to 85 s.", "PBEsol+U DFPT Γ-point phonons, permittivity and Born charges with their ground state (28 atoms, 64 k-points, further k-points of its own for the field's response, spin-polarised): 8.0 min on 16 vCPUs (Intel Xeon).", "Together these used 31 vCPU-hours."]}}